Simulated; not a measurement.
{"formula": "Pt2RhIn", "space_group": "P4/mmm", "property": "orbital make-up of the electronic states", "method": {"name": "r²SCAN, with Löwdin's projections of the states", "program": "our DFT code", "known_error": "In our tests on 61 crystals, our DFT code and VASP agreed within 0.05 eV on a centre and 1 point on a share nine times in ten, but another choice of orbitals often changes a share by 10 to 60% of itself, and typically moves a centre by 0.1 eV, or by 0.3 for an early metal's d and 0.7 for a metal's p."}, "notes": ["Our DFT code projects the states on free atoms' orbitals, made orthogonal by Löwdin's method, and our own script averages over energy, so counts and shares are approximate.", "A shell's centre is the mean energy of the middle 80% of its filled states, over all its element's atoms, and its marks are the means around their 10% and 90% points. Its count includes its share of the bonds, so a formally empty shell has one too.", "Energies are from the Fermi level, and states are counted down to −12 eV, or −17 for In 5s and In 5p. A shell may have gaps between its marks, so its centre is a mean and needn't be a level. Weight in a distant band can pull a mark far out, and the centre too.", "Densities of states are of both spins, and are converged to about 5%, except beside narrow peaks and in dips. Those at the Fermi level are averaged over about 0.1 eV, so beside a steep edge they take in its tail.", "The rest of the states lies in shells that aren't named, such as most elements' outer s, or in no orbital, as between the atoms. Most metals' empty p shells aren't projected on, so their neighbours' counts and shares take in part of that weight.", "These states are calculated without spin–orbit coupling, which would split In 5p and Pt 5d."], "values": {"filled_shells": {"Pt 5d": {"electrons_per_atom": 8.9, "centre_eV": -3.3, "lower_mark_eV": -5.4, "upper_mark_eV": -1.0}, "Rh 4d": {"electrons_per_atom": 8.3, "centre_eV": -2.22, "lower_mark_eV": -4.9, "upper_mark_eV": -0.6}, "In 5s": {"electrons_per_atom": 1.1, "centre_eV": -6.55, "lower_mark_eV": -8.9, "upper_mark_eV": -0.7}, "In 5p": {"electrons_per_atom": 2.0, "centre_eV": -4.41, "lower_mark_eV": -7.2, "upper_mark_eV": -1.5}}, "states_at_the_fermi_level_per_eV_per_atom": 0.84, "mean_states_per_eV_per_atom_in_ranges_from_the_fermi_level": {"−1.5 to 0 eV": 1.28, "−0.3 to 0 eV": 0.72, "0 to 0.3 eV": 0.93, "0 to 1.5 eV": 0.38}, "shares_at_the_fermi_level_percent": {"Pt 5d": 41, "Rh 4d": 38, "In 5s": 5, "In 5p": 3, "the rest": 12}, "states_at_the_fermi_level_per_eV_per_atom_of_its_element": {"Pt 5d": 0.69, "Rh 4d": 1.28, "In 5s": 0.18, "In 5p": 0.12}}, "structure": {"cell": {"a": 3.93, "c": 4.095}, "sites": [["Pt", "2e", 0, 0.5, 0.5], ["Rh", "1a", 0, 0, 0], ["In", "1c", 0.5, 0.5, 0]], "relaxed_in": "r²SCAN", "starting_structure": "a calculated one from the Alexandria database"}, "ground_state": {"method": "r²SCAN", "program": "our DFT code", "energy_above_hull_meV_per_atom": 22, "magnetic_order": "none"}, "notes_on_the_results": {"notes": ["Within 1.5 eV of the Fermi level the density of states, per eV and atom and averaged over about 0.1 eV, is highest (2.53) at −1.40 eV. It stays above half of that from −1.63 to −0.93 eV, which reaches beyond those 1.5 eV. Within 1.5 eV of the Fermi level it is lowest (0.066) at +1.00 eV."]}, "run_times": {"this_property": ["Our DFT code, r²SCAN single point with density of states (4 atoms, 9×9×9 k-mesh, 4,624-point k-mesh for the density of states): 16 s on 4 vCPUs (AMD EPYC)."]}}